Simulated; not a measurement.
{"series": "Ions by the loss of Cl from Si(SiH3)Clₙ, in the gas", "what_changes": "the number of Cl ligands, n", "about": "These values are gathered from the members' own records, and the series may have further members that aren't given here. A pair of members is compared in the methods that have both. The methods disagree on it if two put it in opposite orders, each by more than any stated margin, and it's otherwise too close to tell if one is within that margin. Signs are counted likewise. A percentage is null where the mean size is within the margin. Agreement between methods doesn't show that they're right.", "quantities": [{"quantity": "the threshold at 0 K of dissociative attachment, with the electron on what is lost, in eV", "methods_and_checks": ["A threshold is the least energy that an electron has to bring for the parts at rest, with no barrier or resonance calculated, and a negative one means that the step gives out energy. Single points in PySCF, in a triple-zeta basis with diffuse functions (quadruple zeta for CCSD(T)), on ωB97X-D3(BJ) structures, with a shared spin–orbit shift and, unless the value is vertical, zero-point energy. A member may never have been made. Each ion has the lowest form that any start reached. Other isomers weren't searched for, and may lie lower. Thresholds of attachment aren't checked against measurements."], "members": [{"member": "e⁻ + Si(SiH3)Cl → Si(SiH3) + Cl⁻", "ωB97M-V": 0.82, "PBE0-D3(BJ)": 0.76, "r²SCAN-D4": 0.72, "B2GP-PLYP-D3(BJ)": 0.75, "CCSD(T)": 0.74}, {"member": "e⁻ + Si(SiH3)Cl2 → Si(SiH3)Cl + Cl⁻", "ωB97M-V": -0.11, "PBE0-D3(BJ)": 0.21, "r²SCAN-D4": 0.3, "B2GP-PLYP-D3(BJ)": 0.08, "CCSD(T)": -0.03}, {"member": "e⁻ + Si(SiH3)Cl3 → Si(SiH3)Cl2 + Cl⁻", "ωB97M-V": 1.07, "PBE0-D3(BJ)": 0.97, "r²SCAN-D4": 0.92, "B2GP-PLYP-D3(BJ)": 1.03, "CCSD(T)": 1.08}], "agreement": {"margin": 0.05, "all methods": {"on_each_member's_sign": {"agree": 2, "disagree": 1}, "on_each_pair's_order": {"agree": 3, "disagree": 0}}, "PBE0-D3(BJ) against ωB97M-V": {"on_each_member's_sign": {"agree": 2, "disagree": 1}, "on_each_pair's_order": {"agree": 3, "disagree": 0}, "mean_difference": 0.0533, "mean_absolute_difference_as_percent_of_the_mean_size": 24.0, "mean_absolute_difference_in_changes_between_members_as_percent_of_their_mean_size": 35.6}, "r²SCAN-D4 against ωB97M-V": {"on_each_member's_sign": {"agree": 2, "disagree": 1}, "on_each_pair's_order": {"agree": 3, "disagree": 0}, "mean_difference": 0.0533, "mean_absolute_difference_as_percent_of_the_mean_size": 33.0, "mean_absolute_difference_in_changes_between_members_as_percent_of_their_mean_size": 47.5}, "B2GP-PLYP-D3(BJ) against ωB97M-V": {"on_each_member's_sign": {"agree": 2, "disagree": 1}, "on_each_pair's_order": {"agree": 3, "disagree": 0}, "mean_difference": 0.0267, "mean_absolute_difference_as_percent_of_the_mean_size": 15.0, "mean_absolute_difference_in_changes_between_members_as_percent_of_their_mean_size": 22.0}, "CCSD(T) against ωB97M-V": {"on_each_member's_sign": {"agree": 2, "disagree": 0, "too_close_to_tell": 1}, "on_each_pair's_order": {"agree": 3, "disagree": 0}, "mean_difference": 0.00333, "mean_absolute_difference_as_percent_of_the_mean_size": 8.5, "mean_absolute_difference_in_changes_between_members_as_percent_of_their_mean_size": 13.6}}}, {"quantity": "the threshold at 0 K of dissociative ionisation, in eV", "methods_and_checks": ["A threshold is the least energy that an electron has to bring for the parts at rest, with no barrier or resonance calculated, and a negative one means that the step gives out energy. Single points in PySCF, in a triple-zeta basis with diffuse functions (quadruple zeta for CCSD(T)), on ωB97X-D3(BJ) structures, with a shared spin–orbit shift and, unless the value is vertical, zero-point energy. A member may never have been made. Each ion has the lowest form that any start reached. Other isomers weren't searched for, and may lie lower. The check that follows covers only the members that are marked as within it. On 16 measured thresholds of dissociative ionisation (of halomethanes, three hydrides and three carbonyls), ωB97M-V is off by a mean of 0.25 eV (2.1%), which passes the limit of 3% that was set beforehand, as do its trends."], "members": [{"member": "e⁻ + Si(SiH3)Cl → Si(SiH3)⁺ + Cl + 2 e⁻", "ωB97M-V": 11.89, "PBE0-D3(BJ)": 12.04, "r²SCAN-D4": 12.16, "B2GP-PLYP-D3(BJ)": 11.86, "CCSD(T)": 11.92}, {"member": "e⁻ + Si(SiH3)Cl2 → Si(SiH3)Cl⁺ + Cl + 2 e⁻", "ωB97M-V": 11.61, "PBE0-D3(BJ)": 11.76, "r²SCAN-D4": 11.83, "B2GP-PLYP-D3(BJ)": 11.62, "CCSD(T)": 11.69}, {"member": "e⁻ + Si(SiH3)Cl3 → Si(SiH3)Cl2⁺ + Cl + 2 e⁻", "ωB97M-V": 11.8, "PBE0-D3(BJ)": 11.84, "r²SCAN-D4": 11.88, "B2GP-PLYP-D3(BJ)": 11.75, "CCSD(T)": 11.85}], "agreement": {"margin": 0.05, "all methods": {"on_each_member's_sign": {"agree": 3, "disagree": 0}, "on_each_pair's_order": {"agree": 2, "disagree": 0, "too_close_to_tell": 1}}, "PBE0-D3(BJ) against ωB97M-V": {"on_each_member's_sign": {"agree": 3, "disagree": 0}, "on_each_pair's_order": {"agree": 3, "disagree": 0}, "mean_difference": 0.113, "mean_absolute_difference_as_percent_of_the_mean_size": 1.0, "mean_absolute_difference_in_changes_between_members_as_percent_of_their_mean_size": 39.3}, "r²SCAN-D4 against ωB97M-V": {"on_each_member's_sign": {"agree": 3, "disagree": 0}, "on_each_pair's_order": {"agree": 2, "disagree": 0, "too_close_to_tell": 1}, "mean_difference": 0.19, "mean_absolute_difference_as_percent_of_the_mean_size": 1.6, "mean_absolute_difference_in_changes_between_members_as_percent_of_their_mean_size": 67.9}, "B2GP-PLYP-D3(BJ) against ωB97M-V": {"on_each_member's_sign": {"agree": 3, "disagree": 0}, "on_each_pair's_order": {"agree": 3, "disagree": 0}, "mean_difference": -0.0233, "mean_absolute_difference_as_percent_of_the_mean_size": 0.3, "mean_absolute_difference_in_changes_between_members_as_percent_of_their_mean_size": 21.4}, "CCSD(T) against ωB97M-V": {"on_each_member's_sign": {"agree": 3, "disagree": 0}, "on_each_pair's_order": {"agree": 3, "disagree": 0}, "mean_difference": 0.0533, "mean_absolute_difference_as_percent_of_the_mean_size": 0.5, "mean_absolute_difference_in_changes_between_members_as_percent_of_their_mean_size": 17.9}}}, {"quantity": "the threshold at 0 K of dissociative attachment, with the electron on what remains, in eV", "methods_and_checks": ["A threshold is the least energy that an electron has to bring for the parts at rest, with no barrier or resonance calculated, and a negative one means that the step gives out energy. Single points in PySCF, in a triple-zeta basis with diffuse functions (quadruple zeta for CCSD(T)), on ωB97X-D3(BJ) structures, with a shared spin–orbit shift and, unless the value is vertical, zero-point energy. A member may never have been made. Each ion has the lowest form that any start reached. Other isomers weren't searched for, and may lie lower. Thresholds of attachment aren't checked against measurements."], "members": [{"member": "e⁻ + Si(SiH3)Cl → Si(SiH3)⁻ + Cl", "ωB97M-V": 2.75, "PBE0-D3(BJ)": 2.44, "r²SCAN-D4": 2.33, "B2GP-PLYP-D3(BJ)": 2.59, "CCSD(T)": 2.51}, {"member": "e⁻ + Si(SiH3)Cl2 → Si(SiH3)Cl⁻ + Cl", "ωB97M-V": 1.91, "PBE0-D3(BJ)": 1.95, "r²SCAN-D4": 2.0, "B2GP-PLYP-D3(BJ)": 1.97, "CCSD(T)": 1.85}, {"member": "e⁻ + Si(SiH3)Cl3 → Si(SiH3)Cl2⁻ + Cl", "ωB97M-V": 2.11, "PBE0-D3(BJ)": 2.14, "r²SCAN-D4": 2.21, "B2GP-PLYP-D3(BJ)": 2.16, "CCSD(T)": 2.13}], "agreement": {"margin": 0.05, "all methods": {"on_each_member's_sign": {"agree": 3, "disagree": 0}, "on_each_pair's_order": {"agree": 3, "disagree": 0}}, "PBE0-D3(BJ) against ωB97M-V": {"on_each_member's_sign": {"agree": 3, "disagree": 0}, "on_each_pair's_order": {"agree": 3, "disagree": 0}, "mean_difference": -0.08, "mean_absolute_difference_as_percent_of_the_mean_size": 5.6, "mean_absolute_difference_in_changes_between_members_as_percent_of_their_mean_size": 41.7}, "r²SCAN-D4 against ωB97M-V": {"on_each_member's_sign": {"agree": 3, "disagree": 0}, "on_each_pair's_order": {"agree": 3, "disagree": 0}, "mean_difference": -0.0767, "mean_absolute_difference_as_percent_of_the_mean_size": 9.0, "mean_absolute_difference_in_changes_between_members_as_percent_of_their_mean_size": 61.9}, "B2GP-PLYP-D3(BJ) against ωB97M-V": {"on_each_member's_sign": {"agree": 3, "disagree": 0}, "on_each_pair's_order": {"agree": 3, "disagree": 0}, "mean_difference": -0.0167, "mean_absolute_difference_as_percent_of_the_mean_size": 4.0, "mean_absolute_difference_in_changes_between_members_as_percent_of_their_mean_size": 26.2}, "CCSD(T) against ωB97M-V": {"on_each_member's_sign": {"agree": 3, "disagree": 0}, "on_each_pair's_order": {"agree": 3, "disagree": 0}, "mean_difference": -0.0933, "mean_absolute_difference_as_percent_of_the_mean_size": 4.7, "mean_absolute_difference_in_changes_between_members_as_percent_of_their_mean_size": 31.0}}}]}